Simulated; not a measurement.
{"formula": "ErHg", "space_group": "Pm-3m", "property": "orbital make-up of the electronic states", "method": {"name": "r²SCAN, with Löwdin's projections of the states", "program": "our DFT code", "known_error": "In our tests on 61 crystals, our DFT code and VASP agreed within 0.05 eV on a centre and 1 point on a share nine times in ten, but another choice of orbitals often changes a share by 10 to 60% of itself, and typically moves a centre by 0.1 eV, or by 0.3 for an early metal's d and 0.7 for a metal's p."}, "notes": ["Our DFT code projects the states on free atoms' orbitals, made orthogonal by Löwdin's method, and our own script averages over energy, so counts and shares are approximate.", "A shell's centre is the mean energy of the middle 80% of its filled states, over all its element's atoms, and its marks are the means around their 10% and 90% points. Its count includes its share of the bonds, so a formally empty shell has one too.", "Energies are from the Fermi level, and states are counted down to −17 eV. A shell may have gaps between its marks, so its centre is a mean and needn't be a level. Weight in a distant band can pull a mark far out, and the centre too.", "Densities of states are of both spins, and are converged to about 5%, except beside narrow peaks and in dips. Those at the Fermi level are averaged over about 0.1 eV, so beside a steep edge they take in its tail.", "The rest of the states lies in shells that aren't named, such as most elements' outer s, or in no orbital, as between the atoms. Most metals' empty p shells aren't projected on, so their neighbours' counts and shares take in part of that weight.", "The d shell of Er is wide enough to take in part of the neighbours' states, so its weight in the filled states and at the Fermi level can be too high.", "These states are calculated without spin–orbit coupling, which would split Hg 5d.", "The remaining notes are on the crystal's structure and ground state.", "Er is calculated as trivalent, with its 4f electrons held in the core, so their moment and levels are left out. Its PAW file is pslibrary's, regenerated with an added f projector that was set by agreement with VASP.", "The ground state's values with spin–orbit coupling are our DFT code's without it, plus the changes that VASP finds in r²SCAN, since our DFT code can't add it with our PAW files that hold 4f electrons in the core."], "values": {"filled_shells": {"Er 5d": {"electrons_per_atom": 2.4, "centre_eV": -2.32, "lower_mark_eV": -6.9, "upper_mark_eV": -0.3}, "Hg 5d": {"electrons_per_atom": 9.8, "centre_eV": -7.9, "lower_mark_eV": -8.2, "upper_mark_eV": -7.5}}, "states_at_the_fermi_level_per_eV_per_atom": 0.61, "mean_states_per_eV_per_atom_in_ranges_from_the_fermi_level": {"−1.5 to 0 eV": 0.54, "−0.3 to 0 eV": 0.56, "0 to 0.3 eV": 0.88, "0 to 1.5 eV": 0.85}, "shares_at_the_fermi_level_percent": {"Er 5d": 74, "Hg 5d": 3, "the rest": 23}, "states_at_the_fermi_level_per_eV_per_atom_of_its_element": {"Er 5d": 0.9, "Hg 5d": 0.032}}, "structure": {"cell": {"a": 3.655}, "sites": [["Er", "1a", 0, 0, 0], ["Hg", "1b", 0.5, 0.5, 0.5]], "relaxed_in": "r²SCAN", "starting_structure": "a measured one from the Crystallography Open Database"}, "ground_state": {"method": "r²SCAN", "program": "our DFT code", "energy_above_hull_meV_per_atom": 0, "magnetic_order_without_4f_moments": "none"}, "notes_on_the_results": {"notes": ["Within 1.5 eV of the Fermi level the density of states, per eV and atom and averaged over about 0.1 eV, is highest (1.52) at +1.20 eV. Within 1.5 eV of the Fermi level it is lowest (0.081) at +0.65 eV."]}, "run_times": {"this_property": ["Our DFT code, r²SCAN single point with density of states (2 atoms, 10×10×10 k-mesh, 18×18×18 k-mesh for the density of states): 6 s on 4 vCPUs (AMD EPYC)."]}}